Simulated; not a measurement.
{"formula": "KZnP3O9", "space_group": "R3", "property": "electric field gradients and quadrupole couplings", "method": {"name": "r²SCAN", "program": "dft", "known_error": "In our tests on 74 crystals, 83 quadrupole couplings of various elements lay typically 10% from the measured ones, and within 25% four times in five, though small ones can be far off."}, "notes": ["The gradients are for atoms at rest. Vzz is the tensor's principal value of largest size. A coupling is the size of eQVzz/h, for the isotope's tabulated quadrupole moment Q (Stone, IAEA, INDC(NDS)-0833, 2021). A site's number counts its element's sites in the structure's order.", "The remaining notes are on the crystal's structure and ground state.", "The gap in r²SCAN is typically 20 to 30% too narrow, by our tests."], "caution": "The crystal's structure or ground state is in some doubt; see the notes after the results.", "values": {"sites": {"K": {"Vzz_1e21_V_per_m2": -2.67, "asymmetry": 0.0, "isotope": "39K", "quadrupole_coupling_size_MHz": 3.9, "highest_NQR_line_MHz": 1.95}, "Zn": {"Vzz_1e21_V_per_m2": 0.41, "asymmetry": 0.0, "Vzz_axis": "along c", "isotope": "67Zn", "quadrupole_coupling_size_MHz": 1.2, "highest_NQR_line_MHz": 0.359}, "P": {"Vzz_1e21_V_per_m2": -8.12, "asymmetry": 0.46}, "O1": {"Vzz_1e21_V_per_m2": 13.0, "asymmetry": 0.55, "isotope": "17O", "quadrupole_coupling_size_MHz": 8.03, "highest_NQR_line_MHz": 2.29}, "O2": {"Vzz_1e21_V_per_m2": 8.7, "asymmetry": 0.4, "isotope": "17O", "quadrupole_coupling_size_MHz": 5.39, "highest_NQR_line_MHz": 1.57}, "O3": {"Vzz_1e21_V_per_m2": 8.66, "asymmetry": 0.34, "isotope": "17O", "quadrupole_coupling_size_MHz": 5.36, "highest_NQR_line_MHz": 1.57}}}, "structure": {"cell": {"a": 10.177, "c": 6.972}, "sites": [["K", "3a", 0, 0, 0], ["Zn", "3a", 0, 0, 0.492], ["P", "9b", 0.1047, 0.3435, 0.36], ["O", "9b", 0.0534, 0.3512, 0.5749], ["O", "9b", 0.0772, 0.1888, 0.3153], ["O", "9b", 0.189, 0.1144, 0.6696]], "relaxed_in": "r²SCAN", "starting_structure": "a calculated one from the Open Quantum Materials Database"}, "ground_state": {"method": "r²SCAN", "program": "dft", "energy_above_hull_meV_per_atom": 0, "magnetic_order": "none"}, "notes_on_the_results": {"notes": ["The remaining notes are on the crystal's structure and ground state.", "Learned potentials relaxed some other structures of this formula and put them higher, and DFT didn't calculate them, so one may still be lower."]}, "run_times": {"this_property": ["r²SCAN single point with electric field gradients (14 atoms, 6×6×6 k-mesh): 28 s on 4 vCPUs (Intel Xeon)."]}}